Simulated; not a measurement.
{"formula": "Ba2PtGa", "space_group": "P2_1/m", "property": "optical response and colour of a metal", "method": {"name": "r²SCAN", "program": "dft", "known_error": "In our tests on 21 metals, its reflectance near 633 nm missed the measured one by 4 percentage points in the median, but by 19 to 28 in copper, TiN and AuAl₂, and in an earlier test by 38 in VN."}, "notes": ["The spectrum is that of independent particles, without local fields or spin–orbit coupling. The free electrons' damping isn't calculated, but taken as 0.1 eV. The transitions between bands are smeared by 0.1 eV, and their lifetimes, which would smooth peaks and dips, are left out.", "A reflectance is a flat surface's at normal incidence, and the colour is that of its mirror reflection in daylight. They and ε are means over polarisations. The film is free-standing and has that mean ε, and the sunlight is AM1.5G. The sphere is far smaller than the wavelength, and a value for a range is a mean over photon energy.", "The lowest plasmon is taken as the first energy at which ε₁ rises through zero with an ε₂ under 2, or under 5 if that zero is sharp. The strongest peak of energy loss can lie far higher. Over 8 eV ε₁ often grazes zero, so the plasmon can be many eV wide, and another zero could have counted. Its energy hasn't been tested against measurement."], "caution": "The crystal's structure or ground state is in some doubt; see the notes after the results.", "structure": {"cell": {"a": 6.227, "b": 4.59, "c": 9.363, "beta": 102.93}, "sites": [["Ba", "2e", 0.2171, 0.25, 0.4388], ["Ba", "2e", 0.7242, 0.25, 0.9184], ["Pt", "2e", 0.179, 0.25, 0.7803], ["Ga", "2e", 0.6842, 0.25, 0.2698]], "relaxed_in": "r²SCAN", "starting_structure": "a calculated one from the Alexandria database"}, "values": {"unscreened_plasma_energy_of_free_electrons_eV": 2.95, "least_unscreened_plasma_energy_over_polarisations_eV": 1.82, "polarisation_of_plasmon_and_onset": "in the direction in which the crystal conducts best", "lowest_plasmon_eV": 8.6, "interband_onset_eV": null, "reflectance_percent": {"450 nm": 39, "550 nm": 52, "633 nm": 52, "650 nm": 51}, "permittivity_at_633_nm": {"ε1": -2.2, "ε2": 14}, "interband_ε2": {"0.5 eV": 33, "0.75 eV": 35, "1 eV": 20, "1.25 eV": 18, "1.5 eV": 15, "2 eV": 13, "3 eV": 6.1, "5 eV": 4.9}, "plasmonic_quality_−ε1/ε2_at_633_nm": 0.16, "colour_CIELAB": {"L*": 77, "a*": -6, "b*": 12, "C*": 14}, "sunlight_absorbed_by_an_opaque_piece_percent": 49, "daylight_through_a_10_nm_film_percent": 37, "width_of_hyperbolic_range_eV": 0.0, "absorption_of_a_small_sphere_in_water_um2_per_um3": {"400 to 700 nm": 27, "700 to 1350 nm": 7.1}, "mean_interband_ε2_from_800_to_2500_nm": 25}, "ground_state": {"method": "r²SCAN", "program": "dft", "energy_above_hull_meV_per_atom": 50, "magnetic_order": "none"}, "notes_on_the_results": {"notes": ["The free electrons' plasma energy is 2.95 eV (4.3 along b, 2.1 at 16° from a and 1.8 at 29° from c). The plasmon is given for light polarised in the direction in which the crystal conducts best. That polarisation's ε₁ first rises through zero at 3.52 eV, but with an ε₂ of 5.1 that is too damped to count as a plasmon. The lowest zero that is sharp, or has little loss, is the plasmon at 8.60 eV.", "Up to 8 eV, the mean ε₂ of the transitions between bands has local peaks of 42 at 0.6 eV, 7.6 at 3.6 eV and 2.8 at 6.6 eV. For light polarised in the direction in which the crystal conducts best, the ε₂ of the transitions between bands is already over 1 at 0.3 eV, the lowest energy that is looked at, so no onset is given. A clear window, in which it stays under 1 just above the plasmon, is looked for only where the plasmon lies under 5 eV.", "At 633 nm, by axis, ε is −9.5 + 16i along b, −1.8 + 13i at 39° from c and 4.7 + 13i at 26° from a. Depending on the polarisation, the reflectance runs from 42 to 64%, a contrast of 22 points.", "Between 0.5 and 5 eV, a small sphere of it in water absorbs with its most prominent peak at 2.75 eV, where its cross-section for each volume is 45 μm² per μm³ and ε is −3.9 + 3.9i for the polarisation that absorbs most. By 5 eV that cross-section has risen further, to 102. The sphere's plasmon needs ε₁ near −3.5 and a small ε₂.", "From 0.3 eV, the lowest energy that is looked at, to 2.39 eV, ε₁ is negative for one polarisation and positive for another, and that is the widest of several such stretches. But to count as hyperbolic it has to be larger in size than ε₂ in both, and no such range is 0.05 eV wide. Within that stretch it comes nearest at 1.04 eV, where ε is −20 + 27i along b and 11 + 16i at 12° from a.", "The remaining notes are on the crystal's structure and ground state.", "Another structure of this formula, one from Alexandria in space group R3m, lies 25 meV per atom below the crystal."]}, "run_times": {"this_property": ["r²SCAN single point with independent-particle optics (8 atoms, 240 k-points, 120-point k-mesh for the optics, 152 bands, k·p interpolation between the k-points): 2.3 min on 4 vCPUs (AMD EPYC)."]}}